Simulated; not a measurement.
{"formula": "WOCl4", "space_group": "I4", "property": "spin–orbit splittings at the band edges", "method": {"name": "r²SCAN with spin–orbit coupling", "program": "dft", "known_error": "In our tests on 11 semiconductors with no atom heavier than tellurium, r²SCAN's split-off energies were typically 5% under the measured ones (in Carrier and Wei, arXiv:cond-mat/0403409), while its gaps are usually too narrow, and its spin splittings have had only one test against measurement (Sakano et al., arXiv:1205.3005)."}, "notes": ["The bands, and so the gap, were made self-consistent with spin–orbit coupling, with no atom moved.", "Coordinates of k are in the reciprocal axes of the conventional cell.", "The remaining notes are on the crystal's structure and ground state.", "The gap of a halide in r²SCAN+rVV10 is typically 25 to 35% too narrow, by our tests."], "caution": "The crystal's structure or ground state is in some doubt; see the notes after the results.", "structure": {"cell": {"a": 8.429, "c": 3.901}, "sites": [["W", "2a", 0, 0, 0], ["O", "2a", 0, 0, 0.4438], ["Cl", "8c", 0.0705, 0.7396, 0.9256]], "relaxed_in": "r²SCAN+rVV10", "starting_structure": "a measured one from the Crystallography Open Database"}, "values": {"r²SCAN_gap_without_the_coupling_eV": 2.12, "r²SCAN_gap_with_the_coupling_eV": 2.08, "valence_top_at": "near k = (0.67, 0, 0)", "conduction_bottom_at": "near k = (0.04, 0, 0)", "valence_spin_splitting_meV": 14, "conduction_spin_splitting_meV": 9, "conduction_spin_splitting_coefficient_α_eV_Å": 0.15}, "ground_state": {"method": "r²SCAN+rVV10", "program": "dft", "energy_above_hull_meV_per_atom": 0, "magnetic_order": "none"}, "notes_on_the_results": {"notes": ["Without the coupling, neither edge is a threefold level that lies clear of the other bands, so no split-off energy is given.", "Spins at the valence edge: the band's two branches lie 14 meV apart. The edge is a valley away from the k-points at which time reversal makes them meet, so it has no linear coefficient.", "Spins at the conduction edge: the band's two branches lie 9.2 meV apart. The edge lies 0.031 Å⁻¹ from Γ, where time reversal makes them meet, and 2.3 meV lower than the band there. Near Γ they part by 2αk, with a linear coefficient α of 0.15 eV Å across [0 0 1] and next to nothing along it. The spins mix Rashba's pattern with a radial one. Their component along any one axis makes up at most 49% of their squared length, with each direction of k weighted by its splitting squared. Rashba's pattern makes up 27% of the spins' squared length, with the same weights.", "The remaining notes are on the crystal's structure and ground state.", "Learned potentials relaxed some other structures of this formula and put them higher, and DFT didn't calculate them, so one may still be lower."]}, "run_times": {"this_property": ["r²SCAN single point, 2 runs (6 atoms): 6 s (81 k-points) and 10 s (320 k-points) on 4 vCPUs (AMD EPYC).", "r²SCAN single point with band energies, 3 runs (6 atoms, 81 k-points): from 7 s (bands at 13 k-points) to 10 s (bands at 80 k-points) on 4 vCPUs (AMD EPYC), summing to 25 s.", "r²SCAN+SOC single point with band energies (6 atoms, 81 k-points, with a search for the band edges over many further k-points): 11 s on 16 vCPUs (AMD EPYC).", "Together these used 5.7 vCPU-minutes."]}}